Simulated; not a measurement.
{"formula": "MnCoNiAl", "space_group": "F-43m", "property": "magnetic moments under pressure", "method": {"name": "r²SCAN, from cells of slightly less and more volume with the shape and atoms relaxed, at 0 K", "program": "dft", "known_error": "In our tests of r²SCAN on three strongly magnetic metals, the net moment's fall with pressure was within 12% of the measured one in two of them, but three times too small in YFe₂, and in 29 crystals whose d ln m/d ln V was 1 or more, another meta-GGA found no magnetic order in half, and typically differed by a factor of two in the rest."}, "notes": ["The remaining notes are on the crystal's structure and ground state.", "r²SCAN can give a metal moments that are too large, or that the real one lacks, and can choose the wrong order."], "structure": {"cell": {"a": 5.731}, "sites": [["Mn", "4a", 0, 0, 0], ["Co", "4c", 0.25, 0.25, 0.25], ["Ni", "4d", 0.75, 0.75, 0.75], ["Al", "4b", 0.5, 0.5, 0.5]], "relaxed_in": "r²SCAN", "starting_structure": "a calculated one from the Open Quantum Materials Database"}, "values": {"log_moment_slope_with_log_volume": 0.33, "hydrostatic_bulk_modulus_GPa": 181}, "ground_state": {"method": "r²SCAN", "program": "dft", "energy_above_hull_meV_per_atom": 0, "magnetic_order": "ferromagnetic"}, "notes_on_the_results": {"notes": ["With 2% less and more volume (steps of 0.02 in ln V), and the shape and atoms relaxed, in the same magnetic order, the pressure changes by +3.80 and −3.46 GPa, which is a bulk modulus of 181 GPa.", "The integral of the spin density's size, which is 1.48 μB per atom, changes by −0.65% when squeezed and by +0.66% when stretched, so d ln m/d ln V is 0.33. The net moment doesn't change."]}, "run_times": {"this_property": ["r²SCAN relaxation in a fixed cell, 3 runs (4 atoms, 16×16×16 k-mesh, spin-polarised, 1 step): 8 to 12 s each on 16 vCPUs (AMD EPYC), summing to 32 s."]}}